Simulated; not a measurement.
{"reaction": "AlCpCl2 → AlCpCl + Cl", "what": "Loss of Cl from dichloro(cyclopentadienyl)aluminium as a radical, in the gas", "ligands": {"Cp": "cyclopentadienyl"}, "about": "Each species is calculated as one uncharged molecule in vacuum, in its lowest form found, whatever its form in a real solid, liquid or vapour. Molecules are chosen to fill series, and some have never been made.", "series": ["Loss of Cl from MCpCl2 as a radical, in the gas", "Loss of Cl from AlCl2Z as a radical, in the gas"], "method": {"program": "The DFT code, in Gaussian basis sets, with all electrons and scalar relativity (X2C).", "structures": "Shapes, conformers and spins were searched with the learned potential OrbMol-v2. The lowest few of each spin were then relaxed in PBE0-D3(BJ), which also gave the harmonic vibrations. That used x2c-TZVPPall on C and H, and the energies' basis on other atoms.", "energies": "Single points on those structures, each with a search for lower electronic states, in x2c-TZVPPall (quadruple zeta from K on) with added diffuse functions, and with no counterpoise correction. Open shells are unrestricted, and so is a singlet where that lowers it. Each species has the spin that is lowest in ωB97M-V, which is the main method. ωB97M(2) is a double hybrid.", "CCSD(T)": "On restricted Hartree–Fock orbitals, in x2c-TZVPPall, plus MP2's change on going to x2c-QZVPPall with added diffuse functions. Hf to Hg instead have cc-pwCVTZ-PP and cc-pwCVQZ-PP, with core potentials. The valence is correlated, with any shells just under it, and the rest is frozen. It isn't extrapolated to a complete basis.", "thermal_terms": "An ideal gas at 1 bar, of rigid rotors with PBE0-D3(BJ)'s unscaled harmonic vibrations. The entropy of modes under about 100 cm⁻¹ is damped by Grimme's formula. Only one conformer counts, so entropies and free energies of floppy molecules are rough. All the methods share these terms, and the spin–orbit shift.", "charges_and_bond_orders": "Intrinsic charges and spin populations come from the DFT code's own form of intrinsic atomic orbitals, and bond orders are Wiberg–Mayer indices in similar orbitals.", "spin_orbit_coupling": "Only degenerate radicals' first-order lowering is counted, from their PBE0 orbitals, or for a free atom from the DFT code's built-in PBE atom."}, "check_against_measurements": "This reaction counts as unchecked, as the check had too few cases like it. On 36 measured main-group bond enthalpies (nearly all to H, halogens or alkyls, and none of them to Ga or In), ωB97M-V is off by a mean of 10 kJ/mol (3.1%), and passes the marks that were set beforehand.", "check_of_the_search": "Of 139 random reactions that were searched again, with 2.5 times the effort and other random starts, 0 of 263 species and 2 of 32 saddles came out over 4 kJ/mol lower. The largest fall in a barrier was 41 kJ/mol (13%). The reaction enthalpies moved by a mean of 0.1 kJ/mol (0.04%). That leaves out 1 whose repeat hadn't ended.", "products_less_reactants": {"enthalpy_at_298_K_kJ_per_mol": {"ωB97M-V": 480.7, "PBE0-D3(BJ)": 462.0, "r²SCAN-D4": 463.9, "ωB97M(2)": 471.5, "CCSD(T)": 468.3}, "agreement": "The 5 values agree on its sign. They span 19 kJ/mol, or 4% of ωB97M-V's.", "its_parts_kJ_per_mol": {"ωB97M-V electronic energy": 488.0, "spin–orbit shift": -3.7, "PBE0-D3(BJ) zero-point energy": -6.4, "heating to 298 K": 2.7}, "PBE0-D3(BJ)_entropy_at_298_K_J_per_mol_K": 136, "ωB97M-V_Gibbs_energy_at_1_bar_kJ_per_mol": {"298 K": 440, "500 K": 412, "700 K": 385}, "D3(BJ)_dispersion's_part_of_PBE0's_value_kJ_per_mol": 9.4}, "the_broken_bond_in_PBE0-D3(BJ)": {"ligand": "Cl", "distances_Å": {"Al–Cl": 2.12}, "bond_order": 0.88, "relaxed_force_constant_N_per_m": 224, "ligand's_intrinsic_charge_e": -0.4, "ligand's_Bader_charge_e": -0.83, "electronic_energy_to_part_the_unrelaxed_fragments_kJ_per_mol": 475, "their_relaxation_afterwards_kJ_per_mol": {"the rest": -7, "the ligand": 0}}, "ceilings_on_the_rate": {"method": "A rough ceiling, as no path was searched: the equilibrium constant, times the rate at which the two products would rejoin if every collision of hard spheres 5 Å across did so, and at most kT/h. A barrier to rejoining, a change of spin or the need to line up makes the real rate lower, perhaps by powers of ten. It's the forward rate alone, in the high-pressure limit, so a small molecule at a reactor's pressure can be far slower, and a surface far faster. The rates aren't checked against measurements, and an error of 10 kJ/mol changes one 8-fold at 300 °C. The methods share their entropies, whose error can be tenfold too, and isn't in the spread.", "200 °C": {"log10_of_the_rate_per_s": {"ωB97M-V": -36.1, "PBE0-D3(BJ)": -34.0, "r²SCAN-D4": -34.2, "ωB97M(2)": -35.1, "CCSD(T)": -34.7}, "spread_across_methods_in_powers_of_ten": 2.1, "in_ωB97M-V": {"set_by": "the products' parting", "ΔH_kJ_per_mol": 481, "log10_of_the_prefactor_of_exp(−ΔH/RT)_per_s": 17.0}}, "300 °C": {"log10_of_the_rate_per_s": {"ωB97M-V": -26.8, "PBE0-D3(BJ)": -25.1, "r²SCAN-D4": -25.3, "ωB97M(2)": -26.0, "CCSD(T)": -25.7}, "spread_across_methods_in_powers_of_ten": 1.7, "in_ωB97M-V": {"set_by": "the products' parting", "ΔH_kJ_per_mol": 481, "log10_of_the_prefactor_of_exp(−ΔH/RT)_per_s": 17.0}}, "400 °C": {"log10_of_the_rate_per_s": {"ωB97M-V": -20.4, "PBE0-D3(BJ)": -18.9, "r²SCAN-D4": -19.1, "ωB97M(2)": -19.7, "CCSD(T)": -19.4}, "spread_across_methods_in_powers_of_ten": 1.5, "in_ωB97M-V": {"set_by": "the products' parting", "ΔH_kJ_per_mol": 481, "log10_of_the_prefactor_of_exp(−ΔH/RT)_per_s": 17.0}}}, "species": [{"species": "AlCpCl2", "name": "dichloro(cyclopentadienyl)aluminium", "formula": "C5H5AlCl2", "spin": "singlet", "starts_relaxed": {"by the learned potential": 24, "by DFT, until clearly higher": 1}, "in_PBE0-D3(BJ)": {"bonds_to_the_centre": [{"ligand": "Cp", "count": 1, "binds": "by 5 of its 5 possible donor atoms", "distances_Å": {"Al–C": [2.206, 2.207, 2.221, 2.221, 2.225]}, "sum_of_those_bonds'_orders": 1.08, "ligand's_intrinsic_charge_e": -0.31}, {"ligand": "Cl", "count": 2, "distances_Å": {"Al–Cl": 2.119}, "bond_order": 0.88, "relaxed_force_constant_N_per_m": 225, "ligand's_intrinsic_charge_e": -0.4}], "angles_degrees": {"Cl–Al–Cl": [106], "Cl–Al–Cp": [127]}, "centre's_charge_e": {"intrinsic": 1.11, "Bader": 2.42}, "dipole_moment_D": 4.01, "highest_filled_level_eV": -7.51, "orbital_gap_eV": 6.57, "zero_point_energy_kJ_per_mol": 230.5, "entropy_at_298_K_J_per_mol_K": 387, "strongest_harmonic_infrared_bands_[cm⁻¹,km/mol]": [[178, 10], [534, 107], [544, 149], [852, 262], [1040, 38]], "atoms_Å": "Al 0.000 0.000 0.000; C -2.197 0.304 -0.117; C -1.819 -0.740 -1.004; C -0.972 -0.186 -1.993; C -0.785 1.182 -1.691; C -1.559 1.487 -0.538; H -2.807 0.196 0.766; H -2.130 -1.771 -0.941; H -0.475 -0.734 -2.776; H -0.166 1.873 -2.242; H -1.601 2.440 -0.035; Cl 0.273 0.518 2.037; Cl 1.742 -1.070 -0.561"}}, {"species": "AlCpCl", "name": "chloro(cyclopentadienyl)aluminium", "formula": "C5H5AlCl", "spin": "doublet", "⟨S²⟩_in_ωB97M-V": 0.752, "starts_relaxed": {"by the learned potential": 24, "by DFT, until clearly higher": 1}, "in_PBE0-D3(BJ)": {"bonds_to_the_centre": [{"ligand": "Cp", "count": 1, "binds": "by 5 of its 5 possible donor atoms", "distances_Å": {"Al–C": [2.194, 2.226, 2.25, 2.353, 2.373]}, "sum_of_those_bonds'_orders": 1.14, "ligand's_intrinsic_charge_e": -0.31}, {"ligand": "Cl", "count": 1, "distances_Å": {"Al–Cl": 2.162}, "bond_order": 0.9, "relaxed_force_constant_N_per_m": 180, "ligand's_intrinsic_charge_e": -0.41}], "angles_degrees": {"Cl–Al–Cp": [133]}, "centre's_charge_e": {"intrinsic": 0.71, "Bader": 1.65}, "centre's_intrinsic_spin_population": 0.84, "dipole_moment_D": 3.14, "highest_filled_level_eV": -5.31, "orbital_gap_eV": 3.1, "zero_point_energy_kJ_per_mol": 224.1, "entropy_at_298_K_J_per_mol_K": 358, "strongest_harmonic_infrared_bands_[cm⁻¹,km/mol]": [[379, 15], [479, 182], [814, 32], [844, 227], [1039, 29]], "atoms_Å": "Al 0.000 0.000 0.000; C 1.246 -0.468 1.744; C 1.238 0.943 1.625; C -0.074 1.398 1.915; C -0.880 0.279 2.164; C -0.074 -0.885 2.042; H 2.091 -1.115 1.573; H 2.090 1.561 1.388; H -0.407 2.423 1.874; H -1.941 0.290 2.361; H -0.399 -1.904 2.177; Cl 0.912 -1.285 -1.480"}}, {"species": "Cl", "name": "chlorine atom", "formula": "Cl", "smiles": "[Cl]", "spin": "doublet", "⟨S²⟩_in_ωB97M-V": 0.752}], "run_times": ["search over shapes, conformers and spins, with the learned potential OrbMol-v2, 2 runs (12 to 13 atoms): 36 to 39 s each on 4 vCPUs (AMD EPYC).", "PBE0-D3(BJ) relaxations and vibrations, in the DFT code (13 atoms): 131 s on 8 vCPUs (AMD EPYC).", "single points in four functionals, with PBE0's charges and bond orders, in the DFT code (13 atoms): 98 s on 8 vCPUs (AMD EPYC).", "PBE0-D3(BJ) relaxations and vibrations, in the DFT code, 2 runs (1 to 12 atoms): 5 to 197 s each on 4 vCPUs (AMD EPYC, Intel Xeon).", "single points in four functionals, with PBE0's charges and bond orders, in the DFT code, 2 runs (1 to 12 atoms): 7 to 101 s each on 4 vCPUs (AMD EPYC, Intel Xeon).", "CCSD(T) in a triple-zeta basis, and MP2 in a quadruple-zeta one, in the DFT code, 2 runs (12 to 13 atoms): 109 to 243 s each on 16 vCPUs (AMD EPYC).", "CCSD(T) in a triple-zeta basis, and MP2 in a quadruple-zeta one, in the DFT code (1 atoms): 4 s on 4 vCPUs (AMD EPYC).", "PBE0-D3(BJ) single points of the two unrelaxed fragments, in the DFT code (12 atoms): 9 s on 4 vCPUs (AMD EPYC)."]}